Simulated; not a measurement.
{"formula": "Y2CuS4", "space_group": "P2_1/c", "property": "relaxed structure and formation energy", "method": {"name": "r²SCAN", "program": "dft", "known_error": "On compounds other than oxides and halides in our tests, it missed measured formation enthalpies by 0.06 eV per atom and volumes by 1.6% on average. Its competing phases and elements may have used any of our builds. Put on one zero, their energies agreed within 0.13 meV per atom in nine of ten, but about one magnetic run in fifty ended in another state."}, "notes": ["A learned potential took the relaxation's first steps, and DFT finished it. No distortion of lower symmetry was looked for, except any that an order of spins or orbitals brings, so the crystal may be unstable against one.", "The hull is built from a list of measured and predicted phases of these elements, in the same method. Most of those were relaxed by a learned potential and then loosely by DFT, which in a few left the potential's cell as it was.", "In our tests the cohesive energies of 22 transition metals missed by 0.4 eV per atom on average, and a compound carries its elements' errors in proportion.", "A label such as Y1 counts that element's sites, in the structure's order.", "The formation energy is relative to hcp Y (ferromagnetic in r²SCAN, unlike the real metal; the moments lower that metal by about 40 meV per Y atom), fcc Cu and orthorhombic S₈.", "Our list of phases has no other structure of this formula, so none was compared.", "r²SCAN puts Cu's and Ag's filled d levels too high, so such a compound's gap is typically 0.6 to 1.1 eV too narrow, and can close."], "caution": "Some of these results are doubtful; see the notes after them.", "values": {"formation_energy_eV_per_atom": -1.744, "energy_above_hull_meV_per_atom": 60, "cohesive_energy_eV_per_atom": 5.17, "band_gap_eV": 1.97, "gap_is_direct": false, "least_direct_gap_eV": 2.02, "density_g_per_cm3": 4.43, "volume_Å3_per_atom": 19.79, "magnetic_order": "none", "dimensions_of_bonding": 3, "is_polar": false, "nearest_neighbours_Å": {"S–S": 2.11, "Cu–S": 2.23, "Y–S": 2.72}, "neighbours": {"Y1": "8 S at 2.72 to 3.20 Å", "Y2": "9 S (7 at 2.73 to 3.16 and 2 at 3.60 to 3.74 Å) and 2 Cu at 3.13 and 3.38 Å", "Cu": "4 S at 2.23 to 2.44 Å and 1 Y at 3.13 Å [CuS₄, with angles of 93 to 118°]", "S1 and S2": "1 Cu at 2.23 to 2.26 Å and 4 Y at 2.72 to 2.89 Å", "S3": "1 Cu at 2.27 Å and 5 Y (3 at 2.77 to 2.81, 1 at 3.20 and 1 at 3.60 Å)", "S4": "1 S at 2.11 Å, 1 Cu at 2.44 Å and 4 Y (3 at 2.73 to 3.16 and 1 at 3.74 Å)"}, "shortest_distances_of_other_pairs_Å": {"Y–Y": 3.91, "Cu–Cu": 3.91}, "lowest_mixture_of_other_formulas": [{"formula": "Y2S3", "space_group": "Ia-3", "share_of_atoms": 0.714, "formation_energy_eV_per_atom": -2.408, "structure_is_by_analogy": true}, {"formula": "CuS", "space_group": "R-3m", "share_of_atoms": 0.286, "formation_energy_eV_per_atom": -0.293, "structure_is_from": "our own calculations"}], "energy_above_that_mixture_meV_per_atom": 60}, "structure": {"cell": {"a": 7.491, "b": 7.119, "c": 10.806, "beta": 105.92}, "sites": [["Y", "4e", 0.043, 0.1312, 0.3271], ["Y", "4e", 0.4335, 0.1891, 0.133], ["Cu", "4e", 0.2104, 0.6636, 0.5021], ["S", "4e", 0.0623, 0.2025, 0.5933], ["S", "4e", 0.2578, 0.6122, 0.7147], ["S", "4e", 0.2921, 0.0654, 0.8819], ["S", "4e", 0.3775, 0.5381, 0.0244]], "relaxed_in": "r²SCAN", "before_relaxation": {"source": "a guess, made by putting other elements into another crystal's structure, and relaxing or resizing it with learned potentials", "space_group": "P2_1/c", "cell": {"a": 7.67, "b": 7.182, "c": 10.482, "beta": 105.46}, "sites": [["Y", "4e", 0.058, 0.1291, 0.3368], ["Y", "4e", 0.4417, 0.1761, 0.1565], ["Cu", "4e", 0.1692, 0.6144, 0.4922], ["S", "4e", 0.0671, 0.207, 0.5972], ["S", "4e", 0.2447, 0.6232, 0.7148], ["S", "4e", 0.3103, 0.0823, 0.8872], ["S", "4e", 0.3914, 0.523, 0.0402]]}}, "notes_on_the_results": {"notes": ["The crystal's relaxation moved far from the starting structure.", "Through its 8 S, Y1 shares faces with 4 Y, edges with 4 Y and 3 Cu, and corners with 6 Y and 2 Cu. Through its 9 S, Y2 shares faces with 4 Y, edges with 7 Y and 3 Cu, and corners with 4 Y and 3 Cu. Through its 4 S, Cu shares edges with 6 Y, and corners with 5 Y.", "The Y₂S₃ in the mixture lies 9 meV per atom below a measured form, which is in space group P2_1/m (COD 4030479).", "The CuS in the mixture lies 8 meV per atom below a measured form, which is in space group P6_3/mmc (COD 9009723).", "No moments survive from a start with parallel spins.", "The band gap is indirect, from a point near k = (0.27, 0, −0.06) to a point near k = (0.43, 0, −0.43). At their nearest, the two edges' k-points lie 0.23 Å⁻¹ apart. The least direct gap lies at a point near k = (0.46, 0, −0.36). Here k is in the reciprocal axes of the conventional cell."]}, "run_times": {"relaxation_and_ground_state": ["The learned potential PET-MAD, first guess at the structure, which DFT may not use (28 atoms): 12 s on 4 vCPUs (AMD EPYC).", "r²SCAN single point, 2 runs (28 atoms): 10 s (18 k-points, spin-polarised) and 13 s (72 k-points) on 16 vCPUs (AMD EPYC).", "r²SCAN relaxation (28 atoms, 18 k-points, 10 steps): 24 s on 16 vCPUs (AMD EPYC).", "r²SCAN single point with band energies, 4 runs (28 atoms, 18 k-points): from 10 s (bands at 11 k-points) to 20 s (bands at 44 k-points) on 16 vCPUs (AMD EPYC), summing to 59 s.", "Together these used 29 vCPU-minutes."]}}